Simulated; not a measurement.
{"material": "amorphous Si₆₁B₂₇Al₁₂ oxynitride with 29% N", "family": "silicate glasses and oxynitrides", "design": {"base": "Si", "second": "B", "second_percent": 27, "third": "Al", "third_percent": 12, "fourth": null, "fourth_percent": 0, "nitrogen": 29}, "nominal_atomic_percent": {"Al": 4.66, "B": 10.48, "N": 17.74, "O": 43.44, "Si": 23.68}, "method": "One cell of this glass, which learned potentials quenched from the melt and DFT then relaxed. One cell's values scatter about the glass's. Springs kept the hot anions from pairing. So fast a quench leaves more disorder than a real glass has, and the composition may really crystallise or unmix. VASP then calculated the cells in r²SCAN+rVV10 at one k-point, without spin. A cell counts as relaxed if no force is over 0.15 eV/Å. A learned potential proposes how the ions follow a strain or a field, and directions in which it slides are pinned. That can leave one cell's modulus a fifth too high. The moduli are Voigt's averages, an upper bound. Neighbours are counted within 1.32 times the cation's usual distance to its three nearest anions, and their means are over the cations. The mean bond length averages each kind of bond's median. The formation energy is from the elements' crystals and molecules, whose runs had their own cutoff and k-meshes, with no correction. The electrons' responses are plain r²SCAN's. The spectrum is of independent electrons on a finer mesh, with the empty bands raised by HSE06's shift. Tauc's line is fitted where α is 30,000 to 200,000 per cm, and no gap is given where it ends well below the cells' lowest transitions. The index is at 633 nm, from ε∞ in a finite field, with that spectrum's dispersion.", "check_against_measurements": {"summary": "Against measurements on dense films and bulk glasses of oxides and oxynitrides, this method's mean error, and its root-mean-square error in a change, were: density 1% low and 5% (45 cases); Young's modulus 18% low and 21% (29 cases); index 1% high and 3% (34 cases); dielectric constant κ 3% low and 37% (76 cases); Tauc gap 13% low and 23% (31 cases, and 1 with no value). Over amorphous materials of all sorts, they were 1% high and 2% for 50 bond lengths, and 1% high and 13% for 53 coordination numbers. No formation energy or thermal conductivity was compared.", "properties": {"density": {"bar": "met", "least_change_taken_as_resolved": "12%"}, "Young's modulus": {"bar": "missed, with an error in a change of 21% (23% among films), against a bar of 11% and 64% for predicting no change", "least_change_taken_as_resolved": "26%"}, "refractive index": {"bar": "missed, with an error in a change of 4.1% among films, against a bar of 3.5% and 19% for predicting no change", "least_change_taken_as_resolved": "7%"}, "dielectric constant κ": {"bar": "missed, with an error in a change of 37% (45% among films), against a bar of 15% and 90% for predicting no change", "least_change_taken_as_resolved": "57%"}, "Tauc gap": {"bar": "missed, with an error in a change of 23%, against a bar of 9% and 39% for predicting no change", "least_change_taken_as_resolved": "26%"}, "mean bond length": {"bar": "missed, with an error in a change of 2.7% among films, against a bar of 2% and 22% for predicting no change", "least_change_taken_as_resolved": "4%"}, "mean coordination number": {"bar": "missed, with an error in a change of 13% (15% among films), against a bar of 10% and 69% for predicting no change", "least_change_taken_as_resolved": "17%"}}}, "atoms_in_the_cell": {"Al": 5, "B": 11, "N": 18, "O": 45, "Si": 24}, "density_g_per_cm3": 2.359, "youngs_modulus_gpa": 99.371, "mean_coordination": 3.725, "mean_bond_length_angstrom": 1.622, "formation_energy_ev_per_atom": -2.272, "static_dielectric_constant": 5.058, "refractive_index": 1.618, "tauc_gap_ev": 5.631, "bulk_modulus_gpa": 72.268, "shear_modulus_gpa": 39.097, "electronic_dielectric_constant": 2.573, "hse06_gap_between_levels_at_gamma_ev": 4.227, "failures": [], "structure_from_the_learned_potential": {"cubic_cell_side_angstrom": 11.021, "positions_angstrom": {"Al": [[1.024, 7.459, 5.55], [4.05, 1.756, 0.921], [0.317, 1.711, 4.534], [6.373, 5.095, 10.976], [9.726, 8.997, 4.109]], "B": [[2.679, 5.561, 6.748], [9.052, 5.765, 10.762], [1.986, 2.943, 2.421], [10.439, 5.779, 8.742], [0.277, 9.518, 9.054], [5.189, 5.69, 2.013], [7.077, 1.705, 0.946], [2.667, 8.915, 9.221], [10.32, 4.026, 5.1], [2.666, 0.382, 9.556], [2.029, 2.603, 10.938]], "N": [[2.919, 0.606, 8.152], [5.725, 6.552, 1.042], [5.754, 1.702, 1.783], [1.54, 1.712, 3.038], [0.022, 10.318, 10.138], [2.714, 2.898, 1.162], [3.76, 0.079, 1.737], [3.408, 2.394, 6.552], [1.904, 4.278, 3.116], [3.007, 10.088, 10.085], [7.282, 1.527, 5.76], [5.732, 1.751, 8.131], [5.382, 4.195, 9.623], [4.576, 3.457, 4.063], [9.573, 1.609, 3.871], [8.089, 4.761, 10.397], [1.146, 0.676, 5.848], [7.13, 2.286, 10.657]], "O": [[9.433, 7.579, 3.187], [5.448, 4.262, 6.77], [7.741, 11.009, 7.927], [8.793, 6.548, 0.834], [10.471, 9.443, 7.934], [9.027, 3.67, 5.495], [5.785, 0.044, 3.809], [1.36, 3.55, 10.256], [3.76, 8.426, 1.023], [0.188, 9.941, 4.14], [10.354, 0.1, 1.661], [8.132, 2.725, 8.245], [2.111, 1.284, 10.472], [10.882, 4.579, 8.306], [10.237, 8.059, 5.68], [4.566, 1.599, 10.35], [3.383, 5.241, 7.864], [4.965, 0.176, 6.208], [10.211, 6.73, 7.825], [2.671, 10.418, 4.016], [8.214, 8.326, 7.477], [5.835, 8.417, 10.279], [8.6, 10.161, 3.411], [7.104, 9.809, 5.7], [5.974, 9.589, 1.577], [10.2, 6.015, 10.07], [1.599, 10.139, 1.507], [9.961, 2.751, 10.004], [5.802, 9.136, 7.856], [1.406, 8.673, 8.882], [1.847, 8.91, 5.982], [5.656, 6.502, 8.387], [10.459, 5.104, 4.275], [0.355, 3.242, 5.372], [1.45, 6.756, 4.013], [8.067, 1.095, 1.601], [0.079, 5.974, 1.888], [10.65, 8.482, 1.079], [5.724, 4.348, 1.787], [7.276, 3.082, 3.599], [1.598, 6.254, 6.664], [4.242, 5.898, 2.97], [0.797, 2.246, 8.02], [3.304, 4.96, 5.483], [3.621, 8.023, 8.836]], "Si": [[9.156, 0.461, 2.684], [4.985, 5.024, 8.185], [8.34, 2.441, 4.699], [1.458, 10.199, 5.141], [2.249, 0.214, 2.715], [9.989, 7.176, 1.761], [5.381, 8.213, 0.79], [7.312, 1.529, 7.507], [3.051, 9.838, 0.708], [3.383, 4.747, 3.757], [5.432, 10.958, 2.278], [8.408, 3.158, 9.827], [0.23, 3.241, 9.131], [10.991, 10.009, 0.69], [1.895, 1.537, 7.074], [6.317, 0.145, 5.311], [4.313, 3.58, 5.803], [7.245, 9.586, 7.305], [5.836, 3.103, 2.942], [9.803, 8.164, 7.269], [5.226, 8.011, 8.832], [0.69, 5.519, 3.312], [4.343, 1.146, 7.357], [5.673, 2.498, 9.66]]}}, "structure_relaxed_by_dft": {"cubic_cell_side_angstrom": 11.017, "positions_angstrom": {"Al": [[1.026, 7.456, 5.55], [4.04, 1.741, 0.914], [0.323, 1.718, 4.54], [6.367, 5.084, 10.98], [9.737, 9.003, 4.101]], "B": [[2.675, 5.553, 6.754], [9.04, 5.769, 10.751], [1.986, 2.943, 2.428], [10.441, 5.792, 8.728], [0.265, 9.526, 9.055], [5.193, 5.695, 2.022], [7.077, 1.7, 0.948], [2.656, 8.909, 9.215], [10.315, 4.035, 5.103], [2.656, 0.375, 9.564], [2.039, 2.608, 10.947]], "N": [[2.916, 0.612, 8.163], [5.729, 6.549, 1.048], [5.748, 1.696, 1.785], [1.536, 1.712, 3.04], [0.022, 10.333, 10.131], [2.721, 2.901, 1.175], [3.761, 0.065, 1.739], [3.406, 2.389, 6.553], [1.903, 4.284, 3.117], [3.004, 10.076, 10.084], [7.283, 1.528, 5.755], [5.736, 1.743, 8.132], [5.383, 4.188, 9.621], [4.568, 3.456, 4.056], [9.577, 1.631, 3.867], [8.089, 4.751, 10.399], [1.142, 0.673, 5.853], [7.135, 2.274, 10.658]], "O": [[9.44, 7.579, 3.192], [5.45, 4.252, 6.763], [7.737, 10.993, 7.915], [8.783, 6.554, 0.834], [10.445, 9.442, 7.938], [9.018, 3.682, 5.498], [5.789, 0.047, 3.801], [1.368, 3.55, 10.256], [3.76, 8.413, 1.032], [0.207, 9.943, 4.122], [10.365, 0.117, 1.664], [8.142, 2.709, 8.247], [2.125, 1.281, 10.491], [10.888, 4.582, 8.317], [10.244, 8.078, 5.669], [4.575, 1.59, 10.351], [3.381, 5.22, 7.865], [4.961, 0.183, 6.202], [10.217, 6.725, 7.789], [2.686, 10.417, 4.02], [8.203, 8.306, 7.463], [5.824, 8.407, 10.266], [8.611, 10.169, 3.416], [7.094, 9.798, 5.686], [5.977, 9.582, 1.572], [10.177, 6.053, 10.045], [1.596, 10.129, 1.507], [9.967, 2.75, 10.015], [5.792, 9.126, 7.84], [1.39, 8.674, 8.87], [1.853, 8.905, 5.98], [5.65, 6.497, 8.369], [10.457, 5.108, 4.265], [0.351, 3.245, 5.385], [1.464, 6.757, 4.014], [8.052, 1.082, 1.619], [0.081, 5.985, 1.876], [10.631, 8.497, 1.081], [5.727, 4.346, 1.786], [7.269, 3.076, 3.59], [1.593, 6.248, 6.661], [4.262, 5.905, 2.998], [0.795, 2.245, 8.018], [3.301, 4.958, 5.482], [3.61, 8.014, 8.829]], "Si": [[9.165, 0.474, 2.686], [4.989, 5.01, 8.183], [8.333, 2.451, 4.699], [1.469, 10.198, 5.142], [2.242, 0.208, 2.719], [9.978, 7.181, 1.755], [5.383, 8.204, 0.785], [7.316, 1.521, 7.503], [3.051, 9.823, 0.71], [3.378, 4.76, 3.761], [5.439, 10.956, 2.271], [8.411, 3.152, 9.831], [0.234, 3.238, 9.134], [10.984, 10.019, 0.683], [1.896, 1.536, 7.075], [6.312, 0.146, 5.306], [4.311, 3.572, 5.798], [7.238, 9.57, 7.291], [5.827, 3.101, 2.932], [9.794, 8.162, 7.255], [5.215, 8.002, 8.817], [0.695, 5.527, 3.302], [4.34, 1.142, 7.364], [5.68, 2.494, 9.66]]}}, "run_times": ["melt and quench on the learned potential PET-MAD-S 1.6 (with VASP's single points, to correct its pressure), 6 runs (98 to 103 atoms): 2,678 to 7,291 s each on 4 vCPUs (AMD EPYC, Intel Xeon).", "r²SCAN+rVV10 relaxation in VASP, 6 runs (98 to 103 atoms): 241 to 1,067 s each on 16 vCPUs (AMD EPYC, Intel Xeon).", "r²SCAN response to a field in VASP, 4 runs (98 to 103 atoms): 1,070 to 1,545 s each on 16 vCPUs (AMD EPYC, Intel Xeon).", "r²SCAN response to a field in VASP (again, by damped steps, as the Born charges had missed their sum rule), 2 runs (98 to 103 atoms): 1,709 to 2,466 s each on 16 vCPUs (AMD EPYC).", "r²SCAN+rVV10 force constants in VASP, 4 runs (98 to 103 atoms): 422 to 567 s each on 16 vCPUs (AMD EPYC, Intel Xeon).", "r²SCAN+rVV10 elastic constants in VASP, 6 runs (98 to 103 atoms): 643 to 1,127 s each on 16 vCPUs (AMD EPYC, Intel Xeon).", "HSE06 levels in VASP, 4 runs (98 to 103 atoms): 113 to 169 s each on 16 vCPUs (AMD EPYC, Intel Xeon).", "r²SCAN optical spectrum in VASP, 4 runs (98 to 103 atoms): 434 to 688 s each on 16 vCPUs (AMD EPYC, Intel Xeon)."]}